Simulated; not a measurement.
{"formula": "Mn2TiF8", "space_group": "C2/m", "property": "magnetocrystalline anisotropy and orbital moments", "method": {"name": "r²SCAN with spin–orbit coupling, in the projected form, by second variation", "program": "dft", "known_error": "On insulators with first-row d³ or high-spin d⁵ ions in our tests, it missed the measured anisotropy by up to 0.35 meV per magnetic atom. On eight of those in the DFT code, second variation missed by up to 0.13 meV, which was half of that crystal's measured value, and gave the wrong sign for one with a tiny anisotropy. r²SCAN has no unique form for spins that can tilt. On 60 random magnets with small cells, in the DFT code but with older PAW data and coarser k-meshes, the spin–orbit part in its multicollinear form, which we trust less, differed from the projected form's by a median of 21%, and had the other sign for 6. In the projected form, second variation came within 10% of self-consistent runs for 56 of the 58 of those that had both."}, "notes": ["The anisotropy is for 0 K, and includes the dipolar energy.", "An element's sites are numbered as they come in the structure.", "The remaining notes are on the crystal's structure and ground state.", "In our tests on five chlorides and bromides, the gap in r²SCAN with a U was up to 1.5 eV too narrow. We have tested no fluoride, whose gap may be several eV too narrow.", "r²SCAN+U can choose the wrong magnetic order, or give one to a crystal that really has none."], "caution": "Some of these results are doubtful; see the notes after them.", "structure": {"cell": {"a": 9.044, "b": 6.912, "c": 4.392, "beta": 104.69}, "sites": [["Mn", "4i", 0.3549, 0, 0.666], ["Ti", "2a", 0, 0, 0], ["F", "4i", 0.137, 0, 0.751], ["F", "4i", 0.4063, 0, 0.214], ["F", "8j", 0.1225, 0.1927, 0.247]], "relaxed_in": "r²SCAN+U (U = 1.7 eV on Mn and 1.4 eV on Ti)", "starting_structure": "a calculated one from the Alexandria database"}, "values": {"anisotropy_constant_MJ_per_m3": 0.14, "anisotropy_energy_meV_per_magnetic_atom": 0.057, "easy_axis": "[1 0 −0.91]", "hard_axis": "[0.30 0 1]", "direction_is_clear_of_the_known_error": false}, "ground_state": {"method": "r²SCAN+U", "program": "dft", "energy_above_hull_meV_per_atom": 42, "magnetic_order": "antiferromagnetic"}, "notes_on_the_results": {"notes": ["In the calculated order, spins are parallel out to 3.31 Å, and opposed in all of the Mn–Mn pairs at 3.40 Å and in all at 4.03 Å. The real crystal's pattern can be another.", "Spin–orbit coupling is added to the collinear state by second variation. In r²SCAN the spin moments within atomic spheres are Mn ±4.22, F2 ±0.05 μB. This calculation leaves out the U, so its moments and gap differ from the ground state's. Without spin–orbit coupling, and on a rough k-mesh, the gap is about 1.8 eV.", "The easiest direction comes out as [1 0 −0.91]. Spins along b cost 0.057 meV per magnetic atom more, and along [0.30 0 1], the hardest, 0.099. The barrier between the first two is K = 0.137 MJ/m³. In our tests on insulators semilocal functionals have missed by as much as this K, so which direction is easiest is in some doubt.", "In meV per magnetic atom, the energy along b less that along [1 0 −0.91] is made of −0.007 from spin–orbit coupling in second variation and +0.063 from the dipolar fields between the atoms (without a sample's shape). Half the change in each element's spin–orbit energy is Mn −0.001, Ti −0.001, F −0.004. That splits what two elements cause together equally between them, and would add up to the first part if second order were exact.", "Orbital moments projected on orthogonalised (Löwdin) atomic orbitals are all under 0.002 μB.", "The dipolar part is summed over the spin density of the run without spin–orbit coupling. It leaves out each atom's field on itself, taking an atom to be all the points that lie nearest to it. With touching spheres as the atoms, it would be +0.055 meV per magnetic atom, in place of +0.063.", "In its projected form, r²SCAN sees the spin density only along the direction that is being tested, so a tilt of the spins away from that direction has no exchange field.", "The finest k-mesh has 360 points, with a smearing of 0.05 eV. The directions are compared by their free energies at that smearing. The PAW data and the cutoff, of 627 eV, are the defaults of the DFT code."]}, "run_times": {"this_property": ["r²SCAN single point (22 atoms, 45 k-points, spin-polarised): 71 s on 4 vCPUs (Intel Xeon).", "NumPy and SciPy, dipolar sum over the spin density: 43 s on 4 vCPUs (Intel Xeon).", "r²SCAN single point with force-theorem magnetic anisotropy, continued from the converged state (22 atoms, 45 k-points, 360-point k-mesh for the non-self-consistent bands, spin-polarised): 11 min on 4 vCPUs (Intel Xeon).", "Together these used 53 vCPU-minutes."]}}